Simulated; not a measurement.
{"formula": "Mg4Ga", "space_group": "Imma", "property": "relaxed structure and formation energy", "method": {"name": "r²SCAN", "program": "dft", "known_error": "On alloys and other crystals with few anions or none in our tests, it missed measured formation enthalpies by 0.05 eV per atom and volumes by 1.5% on average. Its competing phases and elements may have used any of our builds. Put on one zero, their energies agreed within 0.13 meV per atom in nine of ten, but about one magnetic run in fifty ended in another state."}, "notes": ["A learned potential took the relaxation's first steps, and DFT finished it. No distortion of lower symmetry was looked for, except any that an order of spins or orbitals brings, so the crystal may be unstable against one.", "The hull is built from a list of measured and predicted phases of these elements, in the same method. Most of those were relaxed by a learned potential and then loosely by DFT, which in a few left the potential's cell as it was.", "The states at the Fermi level are averaged over about 0.1 eV.", "A label such as Mg1 counts that element's sites, in the structure's order.", "The formation energy is relative to hcp Mg and α-Ga.", "Our list of phases has no other structure of this formula, so none was compared."], "structure": {"cell": {"a": 4.665, "b": 5.919, "c": 15.053}, "sites": [["Mg", "4a", 0, 0, 0], ["Mg", "4e", 0, 0.25, 0.4006], ["Mg", "8h", 0, 0.0023, 0.8053], ["Ga", "4e", 0, 0.25, 0.6123]], "relaxed_in": "r²SCAN", "before_relaxation": {"source": "a calculated one from the Alexandria database", "space_group": "Imma", "cell": {"a": 4.783, "b": 5.951, "c": 15.023}, "sites": [["Mg", "4a", 0, 0, 0], ["Mg", "4e", 0, 0.25, 0.4019], ["Mg", "8h", 0, 0.0018, 0.8039], ["Ga", "4e", 0, 0.25, 0.6127]]}}, "values": {"formation_energy_eV_per_atom": 0.009, "energy_above_hull_meV_per_atom": 109, "cohesive_energy_eV_per_atom": 1.93, "band_gap_eV": 0.0, "states_at_fermi_level_per_eV_per_atom": 0.34, "unenhanced_sommerfeld_coefficient_mJ_per_K2_per_mol_of_atoms": 0.81, "density_g_per_cm3": 2.67, "volume_Å3_per_atom": 20.78, "magnetic_order": "none", "dimensions_of_bonding": 3, "is_polar": false, "nearest_neighbours_Å": {"Mg–Mg": 2.87, "Mg–Ga": 2.97}, "neighbours": {"Mg1": "8 Mg (2 at 2.93, 2 at 2.96 and 4 at 3.14 Å) and 4 Ga at 3.24 Å [cuboctahedron]", "Mg2": "3 Ga (2 at 2.97 and 1 at 3.19 Å) and 10 Mg (4 at 3.12, 4 at 3.14 and 2 at 3.44 Å)", "Mg3": "8 Mg at 2.87 to 3.44 Å and 3 Ga (2 at 3.02 and 1 at 3.25 Å)", "Ga": "13 Mg at 2.97 to 3.25 Å"}, "lowest_mixture_of_other_formulas": [{"formula": "Mg5Ga2", "space_group": "Ibam", "share_of_atoms": 0.7, "formation_energy_eV_per_atom": -0.142, "structure_is_from": "the Materials Project"}, {"formula": "Mg", "share_of_atoms": 0.3}], "energy_above_that_mixture_meV_per_atom": 109}, "notes_on_the_results": {"notes": ["No moments survive from a start with parallel spins."]}, "run_times": {"relaxation_and_ground_state": ["The learned potential PET-MAD, first guess at the structure, which DFT may not use (10 atoms): 11 s on 4 vCPUs (Intel Xeon).", "r²SCAN single point, 4 runs (10 atoms): from 13 s (200 k-points, light settings) to 29 s (48 k-points, spin-polarised) on 4 vCPUs (Intel Xeon), summing to 90 s.", "r²SCAN relaxation, 2 runs (10 atoms): 7 s (200 k-points, 5 steps) and 8 s (480 k-points, 4 steps) on 16 vCPUs (AMD EPYC).", "r²SCAN single point with band energies (10 atoms, 240 k-points, bands at 220 k-points): 10 s on 16 vCPUs (Intel Xeon).", "Together these used 13 vCPU-minutes."]}}